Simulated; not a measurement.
{"formula": "Fe5Zn2B2", "space_group": "Cmce", "property": "plasma frequency and Fermi velocity", "method": {"name": "r²SCAN", "program": "The DFT code and BoltzTraP2 26.3.1", "known_error": "In our tests on 28 metals, its plasma frequencies missed the measured ones by 13% in the median and were mostly too high, most of all in the magnets Fe and FeSn, at 1.7 and 2.6 times the measured."}, "notes": ["BoltzTraP2 interpolated the bands from 3359 irreducible k-points. The sums over the Fermi surface are at 300 K, without spin–orbit coupling. The plasma frequency is Drude's, unscreened. All electrons are taken to have one mean free path λ, which isn't calculated. Correlations that make electrons heavier are left out.", "These are the figures of the magnetic order that is given, and can change much with that order.", "The remaining notes are on the crystal's structure and ground state.", "r²SCAN puts the magnetic metals Cr, Fe and Co too low in energy beside many of their compounds, so one that has been made can seem unstable, most of all where that element is among its competing phases.", "r²SCAN can give a metal moments that are too large, or that the real one lacks, and can choose the wrong order."], "values": {"plasma_frequency_eV": 3.26, "rms_fermi_velocity_1e5_m_per_s": 3.06, "resistivity_times_mean_free_path_1e-16_ohm_m2": 17.0, "lowest_plasma_frequency_eV": 2.92, "highest_plasma_frequency_eV": 3.5, "resistivity_times_mean_free_path_along_best_axis_1e-16_ohm_m2": 13.2, "resistivity_times_mean_free_path_along_worst_axis_1e-16_ohm_m2": 22.3, "spin_polarisation_of_current_percent": 63}, "structure": {"cell": {"a": 12.922, "b": 5.535, "c": 5.404}, "sites": [["Fe", "4a", 0, 0, 0], ["Fe", "16g", 0.106, 0.1776, 0.3224], ["Zn", "8d", 0.2301, 0, 0], ["B", "8f", 0, 0.1162, 0.6147]], "relaxed_in": "r²SCAN", "starting_structure": "a calculated one from the Alexandria database"}, "ground_state": {"method": "r²SCAN", "program": "dft", "energy_above_hull_meV_per_atom": 121, "magnetic_order": "ferromagnetic"}, "notes_on_the_results": {"notes": ["The plasma frequency is 3.50 eV along c, 3.33 along b and 2.92 along a, with a root mean square of 3.26.", "The resistivity times λ is 13.2 × 10⁻¹⁶ Ω m² along c, 17.7 along b and 22.3 along a, with a harmonic mean of 17.0.", "The mean plasma frequency is 2.94 eV for the majority spin and 1.41 eV for the minority spin, which add in squares. In these sums the two spins have 0.16 and 0.30 states per eV and atom, with root-mean-square velocities of 4.70 and 1.63 × 10⁵ m/s. With one relaxation time, the current's spin polarisation is 63%, in favour of the majority spin."]}, "run_times": {"this_property": ["r²SCAN single point with band energies, 22 runs (18 atoms, 504 k-points, spin-polarised): from 31 s (bands at 234 k-points) to 2.8 min (bands at 336 k-points) on 16 vCPUs, summing to 23 min.", "BoltzTraP2, band interpolation and Boltzmann transport, 4 runs (18 atoms): from 6 s (18 bands, 80 irreducible k-points) to 18 s (19 bands, 1,283 irreducible k-points) on 4 vCPUs (Intel Xeon), summing to 43 s.", "BoltzTraP2, band interpolation and Boltzmann transport (18 atoms, 19 bands, 3,359 irreducible k-points): 44 s on 32 vCPUs (Intel Xeon).", "Together these used 6.6 vCPU-hours."]}}